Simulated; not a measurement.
{"formula": "Zn2P2S6", "space_group": "C2/m", "property": "relaxed structure and ground state", "method": {"name": "r²SCAN-L", "program": "VASP 6.6.1", "in_general": "The crystal is relaxed with density functional theory in VASP, a plane-wave PAW code, using r²SCAN-L, a meta-GGA functional that takes the density's Laplacian in place of the orbitals' kinetic energy, with spin. DFT starts from a learned potential's guess (PET-MAD or PET-OMat) where that lies near the starting structure, and from the starting structure too where the guess goes far. A few collinear magnetic orders are tried wherever a moment survives, and the relaxation keeps the starting symmetry unless such an order lowers it. All this is at 0 K, for perfectly ordered crystals, without zero-point energy, spin–orbit coupling, a Hubbard U or long-range dispersion forces. VASP gives the energies, forces and stresses, and our own optimiser moves the atoms and the cell, with the stress corrected for the finite cutoff. With moments it converges badly in VASP at these settings. In our tests on 16 small magnets a tenth of its runs failed, and only four crystals had a result after four or more hours on 16 CPUs. Four elements that it doesn't take here converged in it to energies that seem too low by over 0.1 eV per atom, and a compound could do the same.", "caveats": ["In our tests this functional took one or more elements, which it isn't run on, to energies that seem too low by over 0.1 eV per atom. A compound could do the same."]}, "notes": ["Its formula, as written here, counts as 2 formula units."], "structure": {"cell": {"a": 5.973, "b": 10.351, "c": 6.949, "beta": 106.5}, "sites": [["Zn", "4g", 0, 0.167, 0], ["P", "4i", 0.4449, 0, 0.835], ["S", "4i", 0.2502, 0, 0.2404], ["S", "8j", 0.2448, 0.3352, 0.2404]], "relaxed_in": "r²SCAN-L", "starting_structure": "a calculated one from the Materials Project", "before_relaxation": {"space_group": "C2/m", "cell": {"a": 6.011, "b": 10.41, "c": 7.493, "beta": 105.37}, "sites": [["Zn", "4g", 0, 0.167, 0], ["P", "4i", 0.4493, 0, 0.847], ["S", "4i", 0.245, 0, 0.2236], ["S", "8j", 0.2384, 0.3355, 0.2238]]}}, "values": {"volume_Å3_per_atom": 20.6, "density_g_per_cm3": 3.1, "formation_energy_eV_per_atom": -0.484, "band_gap_eV": 2.24, "least_direct_gap_eV": 2.7, "magnetic_order": "none"}, "notes_on_the_results": {"notes": ["Relaxed Zn₂P₂S₆ (its formula unit is taken as ZnPS₃): space group C2/m, 10 atoms in the primitive cell, 20.60 Å³ per atom, 3.10 g/cm³", "Neighbours: Zn has 6 S (4 at 2.56 and 2 at 2.57 Å) [ZnS₆ octahedron, angles 85 to 96°]. P has 3 S at 2.03 Å and 1 P at 2.20 Å. S1 has 1 P at 2.03 Å and 2 Zn at 2.57 Å. S2 has 1 P at 2.03 Å and 2 Zn at 2.56 Å. The shortest Zn–Zn distance is 3.45 Å.", "The strongest bonds, judged by their lengths, form layers, and the shortest contact between those is P–S at 3.96 Å.", "Formation energy: −0.484 eV per atom, from hcp Zn (space group P6_3/mmc), black P (space group Cmce; measured enthalpies usually start from red P or else from white P, which lies higher) and orthorhombic S₈ (space group Fddd).", "Magnetism: no moments survive from a start with parallel spins.", "Band gap (r²SCAN-L): 2.24 eV, indirect, from a point near k = (0.33, 1, −0.4) to Γ. The least direct gap is 2.70 eV, at Γ. Here k is in the reciprocal axes of the conventional cell."]}, "run_times": {"this_calculation": ["VASP, r²SCAN-L single point (10 atoms, 3×3×3 k-mesh, spin-polarised, light settings): 2.3 min on 4 vCPUs (AMD EPYC).", "The learned potential PET-OMat, finite-difference Hessian to precondition DFT's relaxation, 2 runs (10 atoms): 8 to 10 s each on 4 vCPUs (AMD EPYC).", "VASP, r²SCAN-L relaxation, 2 runs (10 atoms): 4.0 min (3×3×3 k-mesh, 4 steps) and 4.0 min (100 k-points, 3 steps) on 16 vCPUs (AMD EPYC).", "VASP, r²SCAN-L single point with band energies (10 atoms, 48 k-points, bands at 126 k-points): 4.6 min on 16 vCPUs (AMD EPYC).", "Together these used 3.5 vCPU-hours."]}}